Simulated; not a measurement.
{"formula": "CuH4P2O6", "space_group": "P2_1/c", "property": "magnetic ordering temperature, exchange couplings and magnons", "method": {"name": "r²SCAN fit to collinear orders' energies, with a classical Monte Carlo", "program": "The DFT code and UppASD 6.0.2", "known_error": "Our tests had too few crystals with such spins to give its error."}, "notes": ["The couplings are from the energies of collinear orders, with the relaxed crystal held. 14 runs were made, in cells of up to 104 atoms. The k-meshes have 8 to 16 points.", "The magnons are from linear spin-wave theory without anisotropy.", "This fit gave KCuF₃ five times its measured temperature, so with spins on Cu its temperatures may be far too high.", "The Curie–Weiss temperature is much rougher than an ordering temperature, and can have the wrong sign where couplings compete.", "A coupling's neighbours are the number of such pairs that an atom of its first site has, on average.", "With the same couplings, quantum spins S would have mean-field and Curie–Weiss temperatures (S + 1)/S times as large as these classical ones.", "The remaining notes are on the crystal's structure and ground state.", "r²SCAN binds monovalent Cu in oxides too weakly against divalent Cu and the metal, by about 0.1 eV for each Cu atom in our test against measurement. So it makes Cu₂O unstable against CuO and Cu, though the real one is stable.", "r²SCAN can choose the wrong magnetic order, or give one to a crystal that really has none."], "caution": "The crystal's structure or ground state is in some doubt; see the notes after the results.", "values": {"neel_temperature_K": 8.9, "mean_field_temperature_K": 13, "curie_weiss_temperature_K": 5.2, "model_keeps_the_order": true, "magnon_bandwidth_meV": 9.4, "fastest_magnon_speed_km_per_s": 2.2, "slowest_magnon_speed_km_per_s": 0.95, "mean_spins_with_what_they_induce_μB": {"Cu": 1.0}, "chief_couplings": [{"pair": "Cu–Cu", "distance_Å": 3.34, "neighbours": 1, "spins": "parallel", "J_meV": 0.52}, {"pair": "Cu–Cu", "distance_Å": 5.0, "neighbours": 2, "spins": "parallel", "J_meV": 0.31}, {"pair": "Cu–Cu", "distance_Å": 5.15, "neighbours": 1, "spins": "opposed", "J_meV": -1.16}, {"pair": "Cu–Cu", "distance_Å": 6.55, "neighbours": 2, "spins": "parallel", "J_meV": 0.63}, {"pair": "Cu–Cu", "distance_Å": 7.01, "neighbours": 2, "spins": "opposed", "J_meV": 0.05}, {"pair": "Cu–Cu", "distance_Å": 7.42, "neighbours": 1, "spins": "opposed", "J_meV": -0.01}]}, "structure": {"cell": {"a": 7.506, "b": 9.961, "c": 7.426, "beta": 99.48}, "sites": [["Cu", "4e", 0.1932, 0.0823, 0.0701], ["H", "4e", 0.0115, 0.6212, 0.9195], ["H", "4e", 0.255, 0.6482, 0.3426], ["H", "4e", 0.3748, 0.0861, 0.4662], ["H", "4e", 0.4743, 0.6806, 0.633], ["P", "4e", 0.0362, 0.7034, 0.7734], ["P", "4e", 0.453, 0.0683, 0.7712], ["O", "4e", 0.027, 0.6161, 0.6031], ["O", "4e", 0.1011, 0.1843, 0.2537], ["O", "4e", 0.236, 0.7464, 0.3228], ["O", "4e", 0.3142, 0.0074, 0.877], ["O", "4e", 0.356, 0.1253, 0.585], ["O", "4e", 0.4007, 0.0316, 0.26]], "relaxed_in": "r²SCAN", "starting_structure": "a measured one from the Crystallography Open Database"}, "ground_state": {"method": "r²SCAN", "program": "dft", "energy_above_hull_meV_per_atom": 98, "magnetic_order": "antiferromagnetic"}, "notes_on_the_results": {"notes": ["They are fitted to E = −Σ J e·e over pairs of unit vectors, so a positive J favours parallel spins. There are 7 couplings, out to 7.4 Å, which take in those of longer bonds. Of the couplings, 1 is too small to tell from none, and taken as none. The fit has no separate term for one bond within that reach, at 7.43 Å, so its coupling is either missing or taken in by others. The fit misses the energies by 0.01 meV per spin, where those energies span 3.1 meV per spin.", "All of one atom's couplings add up to: Cu +3.47 meV. In such a sum each counts as positive where it favours this order. In the model, parallel spins lie 1.1 meV per spin above this order, with the structure held.", "In the model this order is stable against every small turn, so no spiral, canting or other order lies lower.", "The remaining notes are on the crystal's structure and ground state.", "Without a U, the gap in r²SCAN of a compound with moments on an open d shell can be several times too narrow."]}, "run_times": {"this_property": ["r²SCAN single point, 14 runs (spin-polarised): from 10 s (52 atoms, 16 k-points) to 30 s (104 atoms, 12 k-points) on 16 vCPUs (AMD EPYC), summing to 4.9 min.", "UppASD, classical Heisenberg Monte Carlo temperature scan with the model's ground state and spin waves (8 spins and 36 couplings per cell, supercells of some thousands of spins): 22 s on 16 vCPUs (AMD EPYC).", "Together these used 84 vCPU-minutes."]}}